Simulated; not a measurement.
{"property": "capture of carriers at a defect's level", "host": "monoclinic HfO₂", "formula": "HfO2", "space_group": "P2_1/c", "defect": "C on a site of O next to Ta on a site of Hf", "symbol": "C_O–Ta_Hf", "level": "(+3/+2)", "lies_on": "site 2 of O's 2 kinds (3 Hf at a mean 2.08 Å in the crystal)", "method": "Every value is calculated by DFT, and not measured, in our plane-wave PAW DFT code. Each is under its method's name: the screened hybrid HSE06; DD-r²SCAN, which is r²SCAN with a share of 1/ε∞ = 0.22 of unscreened exact exchange; the middle-range hybrid HISS; or plain r²SCAN, whose gap is too narrow. The cell has 144 sites, on r²SCAN's lattice, with one mean-value k-point and smooth cutoffs centred on 510 eV (HSE06 and HISS) and 540 eV (DD-r²SCAN and r²SCAN). Each charge's start came from a search of many sites, shapes and spins in r²SCAN and HSE06, on an earlier build. HSE06 relaxed those starts. To find two states that a downhill path joins, one charge's structure is then given the other charge and relaxed. Each method relaxed both states at those spins, and followed each along the line through the minima, with closed shells kept unpolarised. Lower electronic states were searched for at both minima's structures, and not at the other points. The points take a looser SCF tolerance than the default, which moved a test's energy by under 0.2 meV. Where the carrier leaves its orbital on the defect, the difference of the two curves is extended as a straight line. Levels have Kumagai and Oba's correction (Phys. Rev. B 89, 195205), and count from that method's own band edges. The ions beyond the cell are added, as a second vibration that a point charge displaces, to the relaxation energies, Huang–Rhys factors, light, barriers and cross-sections. Cross-sections follow Alkauskas, Yan and Van de Walle (Phys. Rev. B 90, 075202), on each method's anharmonic curves. All take HSE06's electron–phonon coupling with the bands within 26 meV of the edge, uncorrected for the cell's charge, and a point charge's Sommerfeld factor at HSE06's harmonic mean mass. That analysis is by our own code. There is no spin–orbit coupling, dispersion term, vibrational entropy or narrowing of the gap by vibrations.", "lab_check": {"result": "This kind missed most of the marks that were set before it was compared with measurements. Only its levels passed. The figures are HSE06's, mostly for Si, Ge and GaN, and no gate oxide or silicon nitride was checked.", "levels": "Passed in HSE06 and DD-r²SCAN, and missed in the other two. 55 of 57 were found, and missed by 0.13 eV on average (10% of the gap), and by up to 0.67. DD-r²SCAN's missed by 0.13, HISS's by 0.18 and r²SCAN's by 0.28. Differences within a host missed by 0.14 eV, which is 90% of their mean size, though those over 0.2 eV had the right sign in 93% of pairs. The only three in oxides (Ga₂O₃ and ZnO) were all about 0.4 eV too shallow (34 to 71% of their depth). HSE06's gaps of GaN and AlN are 8% too narrow, and the other hybrids' 5 to 16% too wide. Oxides' gaps may be further off.", "relaxation_energies": "Missed. 20 were too large by 0.17 eV on average (53% of the measured mean), as an offset and not a factor, and the other hybrids' were larger still. In GaN about 0.07 eV of that comes from how the measured ones are defined. Changes within a host were good to 28%, and those over 0.1 eV had the right sign in 96% of pairs. Ten phonon energies were 37% too low, largely as they leave out the ions beyond the cell.", "light": "Missed. All 16 energies were too low, by 0.45 eV on average (17%; DD-r²SCAN's missed by 12% and HISS's by 11%) and by up to 1.3 in ZnO, though changes over 0.2 eV within a host all had the right sign. Ten widths in GaN were within 11% on average, but their order was unreliable.", "cross_sections": "Missed badly. 30 of 44 got a value. The 16 that release under three times their relaxation energy were off by a median factor of 10, and by up to 10⁵. The other 14 were off by a median factor of about 6,000, and by up to 10¹⁰ or more, nearly all too low, as were all 7 at attractive centres.", "barriers": "Missed. The cross-sections' own had a value for only 11, which missed by 0.02 eV on average, or as much as their size. Of the 16 classical barriers on the curves, 8 were under 0.1 eV, and the rest were 0.12 to 2.3 eV. So a high barrier or a small cross-section here doesn't show that the real capture is slow."}, "known_error": "A random sample, of 69 levels of 25 defects, was repeated in HSE06 in a cell about twice as large, at one k-point. In gaps over 2 eV the levels moved by 0.3% of the gap on average, the relaxation energies by 1.5% of their mean and the barriers by 5% of theirs. In narrower gaps those were 1.3%, 7% and 27%, the last mostly in a few cases. Cross-sections typically moved under twofold, but at worst by over 10⁵ (in Ge). By the later, fuller set of those repeats, about one in nine distances between the minima, and one in seven Huang–Rhys factors, moved by 10% or more. Searching 26 crossings in all coordinates changed their barriers by about 20% of their mean, and lowered 5 by over 0.1 eV. In a small cell, VASP's HSE06 repeated 172 sums of the two relaxation energies to 0.3% of their mean in the wider gaps, and to 0.5% in the narrower. In one more it ended in another electronic state, and was 55% higher. A barrier that rests on an extended curve is rough. Searching 61 defects again, with three times the random moves, found a lower state at 7 of their 183 stable charges (4%).", "definitions": "Q is the mass-weighted distance along the straight line from the higher charge's minimum (x = 0) to the lower's (x = 1). A charge's relaxation energy is its energy at the other's structure above its own minimum. Its phonon energy is from the cell's curvature along Q about that minimum, and its Huang–Rhys factor counts the phonons in its relaxation. A barrier on the curves is the least classical energy at which the two states meet, with the carrier at its band's edge. Tunnelling or a crossing off the line can make a real activation energy far lower, and a repulsive centre's field adds to it. Marcus's is (released − λ)²/4λ, for the mean relaxation energy λ, where the two are within twofold. A capture is inverted if it releases more than the final charge's relaxation energy. Light's energies are vertical ones, between the level and that band's edge. They're given where they lie in the gap and both charges keep the carrier on the defect, and don't show that it glows. A width is at half height, for a Gaussian. It takes one vibration along the line for all those in the cell, and so is narrower than they would give wherever soft and stiff ones both take part. A cross-section is for direct capture by many phonons alone, into one final structure, and is the coefficient over √(3kT/m), with the density-of-states mass. It leaves out capture through excited or hydrogen-like states, other vibrations, Auger capture and light, so a real one can be far larger. The carrier is taken to be in its band, though many oxides trap holes by themselves. A host's atom between the sites, with an empty site beside it, has sometimes just swung aside by about 1 Å, with its bonds whole. A small v is a vacancy.", "notes_with_values_in_HSE06_unless_they_name_another_method": ["In this host HSE06 traps a hole with no defect, about 0.11 eV from its band's edge. So a defect binds one only by as much as its level is deeper than that.", "Some of these results are doubtful; see the notes after them."], "band_gap_eV": {"HSE06": 5.72, "DD-r²SCAN": 6.58, "HISS": 6.58, "r²SCAN": 4.59}, "level_above_valence_band_eV": {"HSE06": 2.35, "DD-r²SCAN": 2.67, "HISS": 2.85, "r²SCAN": 1.53}, "distance_between_the_minima_u½Å": {"HSE06": 2.53, "DD-r²SCAN": 2.53, "HISS": 2.51, "r²SCAN": 2.5}, "longest_move_of_an_atom_Å": {"HSE06": 0.18, "DD-r²SCAN": 0.17, "HISS": 0.17, "r²SCAN": 0.18}, "part_of_each_relaxation_energy_from_ions_beyond_the_cell_eV": 0.28, "states": [{"charge": 3, "net_spin_μB": 0, "structure_in_HSE06": "One Ta lies on a 7-fold site of Hf, with 6 O at 1.94 to 2.33 Å and 1 C at 2.11 Å. One C lies 0.94 Å from a 3-fold site of O, with 1 O at 1.31 Å, 1 Ta at 2.11 Å and 1 Hf at 2.33 Å. Those two atoms are 2.11 Å apart.", "relaxation_energy_eV": {"HSE06": 1.25, "DD-r²SCAN": 1.29, "HISS": 1.34, "r²SCAN": 1.16}, "phonon_energy_meV": {"HSE06": 36, "DD-r²SCAN": 37, "HISS": 38, "r²SCAN": 35}, "Huang_Rhys_factor": {"HSE06": 30.0, "DD-r²SCAN": 31.0, "HISS": 31.0, "r²SCAN": 28.0}}, {"charge": 2, "net_spin_μB": 1, "structure_in_HSE06": "One Ta lies on a 7-fold site of Hf, with 6 O at 1.98 to 2.19 Å and 1 C at 2.05 Å. One C lies 0.85 Å from a 3-fold site of O, with 1 O at 1.43 Å, 1 Ta at 2.05 Å and 1 Hf at 2.27 Å. Those two atoms are 2.05 Å apart.", "relaxation_energy_eV": {"HSE06": 1.32, "DD-r²SCAN": 1.35, "HISS": 1.38, "r²SCAN": 1.25}, "phonon_energy_meV": {"HSE06": 36, "DD-r²SCAN": 37, "HISS": 38, "r²SCAN": 35}, "Huang_Rhys_factor": {"HSE06": 32.0, "DD-r²SCAN": 32.0, "HISS": 33.0, "r²SCAN": 31.0}}], "electron_capture": {"reaction": "C_O–Ta_Hf(+3) + e⁻ → C_O–Ta_Hf(+2)", "centre": "attractive", "energy_released_eV": {"HSE06": 3.37, "DD-r²SCAN": 3.91, "HISS": 3.73, "r²SCAN": 3.06}, "barrier_rests_on_an_extended_curve_in": "DD-r²SCAN and HISS", "Marcus's_barrier_eV": {"HSE06": 0.85, "DD-r²SCAN": 1.26, "HISS": 1.03, "r²SCAN": 0.71}, "emitted_light_eV": {"HSE06": 2.05, "DD-r²SCAN": 2.55, "HISS": 2.35, "r²SCAN": 1.81}, "its_width_at_0_K_eV": {"HSE06": 0.59, "DD-r²SCAN": 0.6, "HISS": 0.6, "r²SCAN": 0.57}, "absorbed_light_that_frees_the_carrier_eV": {"HSE06": 4.62, "DD-r²SCAN": 5.2, "HISS": 5.07, "r²SCAN": 4.22}, "doubts_on_the_cross_section": "With the coupling at C_O–Ta_Hf(+3) instead, HSE06 gives 2.3e-24 cm². An attractive centre often captures much faster through its hydrogen-like states.", "direct_multiphonon_cross_section_at_300_K_cm²": {"HSE06": 5.5e-21, "DD-r²SCAN": 1.5e-24, "HISS": 8e-23, "r²SCAN": 1.3e-19}, "its_range_among_the_hybrids_in_decades": 3.6, "in_HSE06": {"coupling_eV_per_u½Å": 0.028, "coupling_taken_at": "C_O–Ta_Hf(+2)", "Sommerfeld_factor_at_300_K": 31.0, "coefficient_at_300_K_cm³_per_s": 5.1e-14, "cross_section_cm²": {"150 K": 4.2e-22, "450 K": 8.6e-20}, "its_activation_energy_near_300_K_eV": 0.15}}, "hole_capture": {"reaction": "C_O–Ta_Hf(+2) + h⁺ → C_O–Ta_Hf(+3)", "centre": "repulsive", "energy_released_eV": {"HSE06": 2.35, "DD-r²SCAN": 2.67, "HISS": 2.85, "r²SCAN": 1.53}, "barrier_on_the_curves_eV": {"r²SCAN": 0.03}, "Marcus's_barrier_eV": {"HSE06": 0.22, "DD-r²SCAN": 0.34, "HISS": 0.41, "r²SCAN": 0.02}, "emitted_light_eV": {"HSE06": 1.1, "DD-r²SCAN": 1.38, "HISS": 1.51, "r²SCAN": 0.37}, "its_width_at_0_K_eV": {"HSE06": 0.55, "DD-r²SCAN": 0.57, "HISS": 0.58}, "absorbed_light_that_frees_the_carrier_eV": {"HSE06": 3.66, "DD-r²SCAN": 4.03, "HISS": 4.23, "r²SCAN": 2.78}, "doubts_on_the_cross_section": "With the coupling at C_O–Ta_Hf(+2) instead, HSE06 gives 1e-23 cm². A point charge overstates the repulsion of so heavy or weakly screened a carrier.", "direct_multiphonon_cross_section_at_300_K_cm²": {"HSE06": 1.2e-22, "DD-r²SCAN": 5.6e-24, "HISS": 1.6e-24, "r²SCAN": 3.3e-20}, "its_range_among_the_hybrids_in_decades": 1.9, "in_HSE06": {"coupling_eV_per_u½Å": 0.021, "coupling_taken_at": "C_O–Ta_Hf(+3)", "Sommerfeld_factor_at_300_K": 6.9e-06, "coefficient_at_300_K_cm³_per_s": 8.2e-16, "cross_section_cm²": {"150 K": "under 1e-24", "450 K": 2.3e-21}, "its_activation_energy_near_300_K_eV": 0.19}}, "agreement_between_methods": {"the_level_lies": {"in the gap's lower half": "HSE06, DD-r²SCAN, HISS and r²SCAN"}, "the_lower_barrier_on_the_curves_is": {"the hole's": "HSE06, DD-r²SCAN, HISS and r²SCAN"}, "the_electron's_capture_is": {"inverted": "HSE06, DD-r²SCAN, HISS and r²SCAN"}, "the_hole's_capture_is": {"inverted": "HSE06, DD-r²SCAN, HISS and r²SCAN"}, "range_of_λ_among_the_hybrids_as_percent_of_its_mean": 6}, "atoms_in_HSE06": {"orbital_that_takes_the_carrier": "By Löwdin's projections at x = 0.5 and one k-point, which can make like atoms differ, it has 57% on C1 (mostly p), 8% on O1 (mostly p), 8% on Ta1 (mostly d) and 7% on O3 (mostly p), and 1% on the half of the atoms that is furthest from the defect.", "bonds_and_near_distances_that_change_most_Å_from_+3_to_+2": ["Hf4–C1 3.164 → 3.001", "O1–Ta1 2.331 → 2.192", "Hf2–C1 2.982 → 3.110", "O1–C1 1.313 → 1.428", "Hf5–O3 2.228 → 2.113", "Hf3–C1 3.158 → 3.062"], "columns": "atom | place at x = 0, in Å from the defect's middle | move to x = 1, in Å | moments at x = 0 and 1, in μB | Bader charges likewise", "nearest_atoms": ["Ta1 | -0.72 -0.76 -0.13 | 0.06 0.05 0.01 | 0.00 0.09 | 2.89 2.85", "C1 | 0.72 0.76 0.13 | -0.11 0.12 -0.08 | 0.00 0.54 | 0.12 -0.42", "O1 | 0.51 0.50 1.40 | -0.05 -0.09 -0.01 | 0.00 0.09 | -1.31 -1.26", "O2 | -1.20 -2.07 -1.49 | 0.02 0.01 0.00 | 0.00 0.00 | -1.35 -1.37", "O4 | -1.54 -2.08 1.15 | -0.01 0.00 0.01 | 0.00 0.00 | -1.37 -1.38", "O5 | -1.98 0.49 0.88 | -0.05 -0.02 0.00 | 0.00 0.02 | -1.38 -1.38", "O6 | -1.45 0.42 -1.67 | -0.04 -0.01 -0.02 | 0.00 0.01 | -1.39 -1.39", "Hf1 | 2.54 2.08 -0.46 | -0.06 -0.01 0.01 | 0.00 0.04 | 2.71 2.70", "O7 | 3.12 0.55 0.90 | -0.01 -0.01 -0.01 | 0.00 0.01 | -1.38 -1.39", "O8 | 1.21 3.48 0.22 | 0.06 0.12 -0.04 | 0.00 0.02 | -1.34 -1.35", "Hf2 | 2.06 -1.01 2.11 | -0.04 0.00 -0.04 | 0.00 0.02 | 2.76 2.77", "Hf3 | -1.01 1.71 2.60 | 0.04 -0.04 -0.05 | 0.00 0.02 | 2.78 2.78", "Hf4 | -0.11 1.67 -2.79 | 0.00 -0.01 0.03 | 0.00 0.01 | 2.76 2.76", "Hf5 | 2.39 -3.18 -0.57 | -0.02 0.01 0.02 | 0.00 0.01 | 2.79 2.78"]}, "curves_in_HSE06": {"columns": "x | Q in u½Å | the cell's energy in eV above its own minimum, of C_O–Ta_Hf(+3) | of C_O–Ta_Hf(+2). Brackets mark a point that the curve leaves out, as one charge's electrons are changing their state there or before it, and a dash one that wasn't obtained.", "points": ["-1.64 | -4.15 | 2.581 | –", "-1.19 | -3.01 | 1.390 | (4.331)", "-0.77 | -1.96 | 0.597 | 3.162", "-0.38 | -0.95 | 0.141 | 1.947", "0.00 | 0.00 | 0.000 | 1.034", "0.25 | 0.63 | 0.062 | 0.580", "0.50 | 1.27 | 0.247 | 0.257", "0.75 | 1.90 | 0.550 | 0.064", "1.00 | 2.53 | 0.966 | 0.000", "1.37 | 3.47 | 1.769 | 0.136", "1.78 | 4.51 | 2.886 | 0.592", "2.21 | 5.60 | 4.237 | 1.390", "2.67 | 6.77 | (5.766) | 2.587"]}, "host_crystal": {"primitive_cell_Å": ["5.1136 0.0000 -0.0068", "0.0000 5.1816 0.0000", "-0.8647 0.0000 5.2237"], "supercell_matrix": [[-1, 2, -1], [1, 2, 1], [2, -1, -1]], "nearest_image_Å": 12.4, "means_over_directions_in_r²SCAN": {"optical_permittivity": 4.55, "static_permittivity": 17.6, "mean_longitudinal_optical_phonon_meV": 83}, "masses_of_one_band_and_valley_in_HSE06": {"electron": {"density_of_states": 1.6, "harmonic_mean": 1.3}, "hole": {"density_of_states": 3.1, "harmonic_mean": 2.7}}}, "notes_on_the_results": {"notes_with_values_in_HSE06_unless_they_name_another_method": ["This C_O–Ta_Hf(+3) lies 0.18 eV above the lowest that was found at that charge, and so is metastable. The level between the two charges' lowest states is at 2.52 eV from the valence band's edge."]}, "run_times": ["HSE06 relaxation and search for lower electronic states in our DFT code, 4 runs (144 atoms): 36 to 45 s each on one H100.", "HSE06 in our DFT code: both charges' relaxations, the points of both curves, and the searches for lower electronic states (144 atoms): 304 s on one H100.", "HSE06 relaxation of the perfect supercell, and band edges in the primitive cell, in our DFT code (144 atoms): 19 s on one H200.", "HSE06 electron–phonon couplings with the band edges in our DFT code (144 atoms): 229 s on one H100.", "DD-r²SCAN in our DFT code: both charges' relaxations, the points of both curves, and the searches for lower electronic states (144 atoms): 350 s on one H100.", "DD-r²SCAN relaxation of the perfect supercell, and band edges in the primitive cell, in our DFT code (144 atoms): 17 s on one H200.", "HISS in our DFT code: both charges' relaxations, the points of both curves, and the searches for lower electronic states (144 atoms): 385 s on one H100.", "HISS relaxation of the perfect supercell, and band edges in the primitive cell, in our DFT code (144 atoms): 49 s on one H200.", "r²SCAN in our DFT code: both charges' relaxations, the points of both curves, and the searches for lower electronic states (144 atoms): 1,842 s on 32 vCPUs (AMD EPYC 9755).", "r²SCAN relaxation of the perfect supercell, and band edges in the primitive cell, in our DFT code (144 atoms): 20 s on 32 vCPUs (AMD EPYC)."]}